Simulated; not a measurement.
{"formula": "MgZrCu", "space_group": "I4mm", "property": "electric field gradients and quadrupole couplings", "method": {"name": "r²SCAN", "program": "dft", "known_error": "In our tests on 74 crystals, none a known magnet or with a U, 83 quadrupole couplings lay typically 10% from the measured ones, but small ones can be far off, and in four salts with nearly degenerate d orbitals Fe's Mössbauer splittings were mostly 1.6 to 3 times too large."}, "notes": ["The gradients are for atoms at rest. Vzz is the tensor's principal value of largest size. A coupling is the size of eQVzz/h, for the isotope's tabulated quadrupole moment Q (Stone, IAEA, INDC(NDS)-0833, 2021).", "The gradients are those of the magnetic state, whose order, uneven filling of the orbitals or slight distortion can give a site a gradient or an asymmetry that the structure's symmetry forbids. Where it makes a site's atoms differ, the largest is given. An NQR line leaves out the hyperfine field of that order, which would split it.", "The remaining notes are on the crystal's structure and ground state.", "r²SCAN can give a metal moments that are too large, or that the real one lacks, and can choose the wrong order."], "caution": "Some of these results are doubtful; see the notes after them.", "values": {"sites": {"Mg": {"Vzz_1e21_V_per_m2": -0.82, "asymmetry": 0.0, "isotope": "25Mg", "quadrupole_coupling_size_MHz": 3.93, "highest_NQR_line_MHz": 1.18}, "Zr": {"Vzz_1e21_V_per_m2": 0.59, "asymmetry": 0.0, "isotope": "91Zr", "quadrupole_coupling_size_MHz": 2.49, "highest_NQR_line_MHz": 0.747}, "Cu": {"Vzz_1e21_V_per_m2": -0.87, "asymmetry": 0.0, "Vzz_axis": "along c", "isotope": "63Cu", "quadrupole_coupling_size_MHz": 4.61, "highest_NQR_line_MHz": 2.3}}}, "structure": {"cell": {"a": 3.085, "c": 11.68}, "sites": [["Mg", "2a", 0, 0, 0], ["Zr", "2a", 0, 0, 0.2909], ["Cu", "2a", 0, 0, 0.6416]], "relaxed_in": "r²SCAN", "starting_structure": "a calculated one from the Alexandria database"}, "ground_state": {"method": "r²SCAN", "program": "dft", "energy_above_hull_meV_per_atom": 97, "magnetic_order": "ferromagnetic", "kind_of_order_is_decided_in_this_method": false}, "notes_on_the_results": {"notes": ["By Löwdin's projections, Cu's d orbitals hold 9.74 electrons, and dxy + dx²−y² − (dxz + dyz)/2 − dz² is 0.00, with z along the axis of Vzz. These counts move charge from anions to cations, so they compare only between sites with like neighbours, and to about 0.03 electron. A positive imbalance makes Vzz more positive, but uneven p orbitals, which aren't counted, often outweigh it.", "At Mg and Zr, a coarser mesh of k-points may change the gradient by up to a quarter, or by 0.04 × 10²¹ V/m² where it is small.", "The remaining notes are on the crystal's structure and ground state.", "The magnetic order is undecided, since the lowest states are too close to rank with confidence."]}, "run_times": {"this_property": ["r²SCAN single point with electric field gradients, 2 runs (3 atoms, spin-polarised): 58 s (8,000 k-points) and 1.8 min (19,773 k-points) on 16 vCPUs (AMD EPYC).", "r²SCAN single point (3 atoms, 4,096 k-points, spin-polarised): 2.0 min on 4 vCPUs (AMD EPYC).", "Together these used 52 vCPU-minutes."]}}